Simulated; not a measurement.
{"formula": "MgPdAgIn", "space_group": "F-43m", "property": "optical response and colour of a metal", "method": {"name": "r²SCAN", "program": "dft", "known_error": "In our tests on 21 metals, its reflectance near 633 nm missed the measured one by 4 percentage points in the median, but by 19 to 28 in copper, TiN and AuAl₂, and in an earlier test by 38 in VN."}, "notes": ["The spectrum is that of independent particles, without local fields or spin–orbit coupling. The free electrons' damping isn't calculated, but taken as 0.1 eV. The transitions between bands are smeared by 0.1 eV, and their lifetimes, which would smooth peaks and dips, are left out.", "A reflectance is a flat surface's at normal incidence, and the colour is that of its mirror reflection in daylight. They and ε are means over polarisations. The film is free-standing and has that mean ε, and the sunlight is AM1.5G. The sphere is far smaller than the wavelength, and a value for a range is a mean over photon energy. The dip is the lowest clear local minimum from 390 to 750 nm, and its place is only rough.", "r²SCAN puts the filled d bands of Ag too high, so any transitions from them begin too low, in a true metal by some tenths of an eV.", "The lowest plasmon is taken as the first energy at which ε₁ rises through zero with an ε₂ under 2, or under 5 if that zero is sharp. The strongest peak of energy loss can lie far higher."], "structure": {"cell": {"a": 6.549}, "sites": [["Mg", "4a", 0, 0, 0], ["Pd", "4c", 0.25, 0.25, 0.25], ["Ag", "4d", 0.75, 0.75, 0.75], ["In", "4b", 0.5, 0.5, 0.5]], "relaxed_in": "r²SCAN", "starting_structure": "a calculated one from the Open Quantum Materials Database"}, "values": {"unscreened_plasma_energy_of_free_electrons_eV": 8.17, "lowest_plasmon_eV": 2.24, "interband_onset_eV": null, "width_of_clear_window_above_plasmon_eV": 0.0, "reflectance_percent": {"450 nm": 44, "550 nm": 20, "633 nm": 88, "650 nm": 91}, "permittivity_at_633_nm": {"ε1": -7.5, "ε2": 1.5}, "dip_in_reflectance": {"wavelength_nm": 540, "reflectance_percent": 18}, "interband_ε2": {"0.5 eV": 30, "0.75 eV": 6.1, "1 eV": 2.4, "1.25 eV": 1.3, "1.5 eV": 0.87, "2 eV": 0.71, "3 eV": 13, "5 eV": 3.6}, "plasmonic_quality_−ε1/ε2_at_633_nm": 5.1, "colour_CIELAB": {"L*": 72, "a*": 45, "b*": 2, "C*": 45}, "sunlight_absorbed_by_an_opaque_piece_percent": 23, "daylight_through_a_10_nm_film_percent": 69, "absorption_of_a_small_sphere_in_water_um2_per_um3": {"400 to 700 nm": 28, "700 to 1350 nm": 1.0}, "mean_interband_ε2_from_800_to_2500_nm": 5.2}, "ground_state": {"method": "r²SCAN", "program": "dft", "energy_above_hull_meV_per_atom": 9, "magnetic_order": "none"}, "notes_on_the_results": {"notes": ["With the transitions between bands, the lowest plasmon lies at 2.24 eV, where the mean ε₁ rises through zero and ε₂, with the free electrons' part, is 2.6. With such a loss a zero counts only if its width is under a fifth of its energy, and this one's width is 0.18 eV, which depends on the assumed damping.", "Up to 8 eV, the mean ε₂ of the transitions between bands has local peaks of 13 at 3.0 eV and 4.6 at 6.6 eV. It is already over 1 at 0.3 eV, the lowest energy that is looked at, so no onset is given. But it falls under 1 higher up. Counting only energies below 5 eV, it stays there longest from 1.41 eV, and that stretch ends at 2.08 eV. It is over 1 at the plasmon, so no clear window, in which it would stay under 1, opens there.", "Between 0.5 and 5 eV, a small sphere of it in water absorbs with its most prominent peak at 2.11 eV, where its cross-section for each volume is 123 μm² per μm³ and ε is −3.6 + 1.8i. The sphere's plasmon needs ε₁ near −3.5 and a small ε₂."]}, "run_times": {"this_property": ["r²SCAN single point with independent-particle optics (4 atoms, 1,024 k-points, 58 bands, k·p interpolation between the k-points): 21 s on 4 vCPUs (AMD EPYC)."]}}